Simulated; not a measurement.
{"formula": "BaAl2S4", "space_group": "Cccm", "property": "Raman spectrum", "method": {"name": "harmonic modes at Γ, from force constants by displacements in r²SCAN+rVV10, and Born charges and Raman tensors by perturbation theory in r²SCAN, with Placzek's formula for a powder's areas at 532 nm and 300 K, off resonance", "program": "The DFT code, with our own scripts for the modes, their symmetries and their areas", "known_error": "In our tests on 40 insulators, half of 110 measured Raman lines were met within 1.4%, and nine in ten within 7%; the line of largest area was the one that is measured strongest in 8 of 10 crystals (whose spectra we took from memory), and no efficiency was set against a measured one."}, "notes": ["Strongest means of largest area. Widths aren't calculated, and a narrow line may stand taller.", "Only a few kinds of bond are examined in naming a mode's motion, so it may also stretch others.", "The remaining notes are on the crystal's structure and ground state.", "The gap in r²SCAN+rVV10 is typically 20 to 30% too narrow, by our tests."], "caution": "Some of these results are doubtful; see the notes after them.", "structure": {"cell": {"a": 5.913, "b": 10.923, "c": 10.963}, "sites": [["Ba", "4a", 0, 0, 0.25], ["Al", "8l", 0.0007, 0.2582, 0], ["S", "8k", 0.25, 0.25, 0.1562], ["S", "8l", 0.238, 0.9061, 0]], "relaxed_in": "r²SCAN+rVV10", "starting_structure": "a calculated one from the Alexandria database"}, "values": {"lines_allowed_by_symmetry": 21, "strongest_line_cm-1": 359, "strongest_line_percent_of_area": 31, "strongest_line_efficiency_1e-9_per_cm_per_sr": 230, "total_efficiency_1e-9_per_cm_per_sr": 750, "lines": [{"frequency_cm-1": 37, "symmetry": "B3g", "area_percent_of_strongest": null, "kinetic_energy_and_motion": "Ba 89%"}, {"frequency_cm-1": 70, "symmetry": "B2g", "area_percent_of_strongest": "<1", "kinetic_energy_and_motion": "Ba 84%, S 15%"}, {"frequency_cm-1": 116, "symmetry": "B1g", "area_percent_of_strongest": "<1", "kinetic_energy_and_motion": "Ba 99%"}, {"frequency_cm-1": 131, "symmetry": "B3g", "area_percent_of_strongest": 2, "kinetic_energy_and_motion": "S 79%, Al 16%"}, {"frequency_cm-1": 138, "symmetry": "B2g", "area_percent_of_strongest": 6, "kinetic_energy_and_motion": "S 86%"}, {"frequency_cm-1": 158, "symmetry": "B3g", "area_percent_of_strongest": 8, "kinetic_energy_and_motion": "S 82%"}, {"frequency_cm-1": 167, "symmetry": "B2g", "area_percent_of_strongest": 20, "kinetic_energy_and_motion": "S 75%, Al 23%"}, {"frequency_cm-1": 178, "symmetry": "B1g", "area_percent_of_strongest": 14, "kinetic_energy_and_motion": "S 50%, Al 49%"}, {"frequency_cm-1": 181, "symmetry": "Ag", "area_percent_of_strongest": 1, "kinetic_energy_and_motion": "S 51%, Al 49%"}, {"frequency_cm-1": 192, "symmetry": "B3g", "area_percent_of_strongest": 28, "kinetic_energy_and_motion": "S 85%, Al 15%"}, {"frequency_cm-1": 199, "symmetry": "B2g", "area_percent_of_strongest": 7, "kinetic_energy_and_motion": "S 75%, Al 21%"}, {"frequency_cm-1": 290, "symmetry": "Ag", "area_percent_of_strongest": 6, "kinetic_energy_and_motion": "S 72%, Al 28%"}, {"frequency_cm-1": 291, "symmetry": "B1g", "area_percent_of_strongest": "<1", "kinetic_energy_and_motion": "S 75%, Al 25%"}, {"frequency_cm-1": 358, "symmetry": "B1g", "area_percent_of_strongest": 8, "kinetic_energy_and_motion": "S 75%, Al 25%; stretches Al–S"}, {"frequency_cm-1": 359, "symmetry": "Ag", "area_percent_of_strongest": 100, "kinetic_energy_and_motion": "S 73%, Al 27%; stretches Al–S"}, {"frequency_cm-1": 366, "symmetry": "B3g", "area_percent_of_strongest": "<1", "kinetic_energy_and_motion": "Al 57%, S 43%; stretches Al–S"}, {"frequency_cm-1": 373, "symmetry": "B2g", "area_percent_of_strongest": 21, "kinetic_energy_and_motion": "Al 51%, S 49%; stretches Al–S"}, {"frequency_cm-1": 380, "symmetry": "Ag", "area_percent_of_strongest": 74, "kinetic_energy_and_motion": "S 76%, Al 24%; stretches Al–S"}, {"frequency_cm-1": 381, "symmetry": "B1g", "area_percent_of_strongest": 9, "kinetic_energy_and_motion": "S 74%, Al 26%; stretches Al–S"}, {"frequency_cm-1": 518, "symmetry": "Ag", "area_percent_of_strongest": 9, "kinetic_energy_and_motion": "Al 71%, S 29%; stretches Al–S"}, {"frequency_cm-1": 522, "symmetry": "B1g", "area_percent_of_strongest": 4, "kinetic_energy_and_motion": "Al 75%, S 25%; stretches Al–S"}], "optical_modes_by_where_symmetry_allows_them": {"Raman": "5Ag + 6B1g + 5B2g + 5B3g", "infrared": "3B1u + 6B2u + 6B3u", "neither Raman nor infrared": "3Au"}, "mean_electronic_permittivity": 4.12}, "ground_state": {"method": "r²SCAN+rVV10", "program": "dft", "energy_above_hull_meV_per_atom": 0, "magnetic_order": "none"}, "notes_on_the_results": {"notes": ["Its lines under 50 cm⁻¹ aren't counted among the strongest, in the shares or in the efficiencies. They lie close to the laser's own line, and their areas go nearly as the inverse square of an unsure frequency. As calculated, and in percent of the strongest line above 50 cm⁻¹, the area is under 1 at 37 cm⁻¹.", "The line at 380 cm⁻¹ is 74% as strong as the strongest, so the calculation's error could make them change places.", "In the vibration at 359 cm⁻¹, with the largest move of an atom taken as 0.1 Å, the first-order changes of length include −0.03 to +0.17 Å for Al–S (2.24 to 2.28 Å long, and changing most at 2.28) and −0.02 to 0.00 Å for Ba–S (3.25 to 3.27 Å long, and changing most at 3.27).", "For the three strongest lines above 50 cm⁻¹, the sites with at least 15% of the kinetic energy are: S2 (48%), Al (27%) and S1 (26%) in the Ag line at 359 cm⁻¹; S2 (51%), S1 (25%) and Al (24%) in the Ag line at 380 cm⁻¹; S1 (61%), S2 (23%) and Al (15%) in the B3g line at 192 cm⁻¹. An element's sites are numbered in the structure's order.", "A separate calculation of its harmonic spectrum, by frozen waves, found no imaginary mode at its own wavevectors."]}, "run_times": {"this_property": ["r²SCAN+rVV10 finite-difference Γ-point phonons with their ground state (14 atoms, 32 k-points): 35 s on 16 vCPUs (AMD EPYC).", "r²SCAN DFPT permittivity and Born charges with their ground state (14 atoms, 32 k-points, further k-points of its own for the field's response): 9 s on 16 vCPUs (AMD EPYC).", "r²SCAN DFPT Raman tensors and χ⁽²⁾ with their ground state (14 atoms, 18 k-points, 32-point k-mesh for the density and further k-points of its own for the field's response): 87 s on 16 vCPUs (Intel Xeon).", "Together these used 35 vCPU-minutes."]}}